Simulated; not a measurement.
{"property": "hyperfine couplings of a paramagnetic defect, as ESR and ENDOR would see them", "host": "α-quartz SiO₂", "formula": "SiO2", "defect": "Ga on a site of Si next to Sn on a site of Si", "symbol": "Ga_Si–Sn_Si", "charge": 0, "spin_S": "1/2", "method": "Every coupling is calculated by DFT, and not measured, in the plane-wave PAW program VASP 6.6.1 (a patched build), with the tensors as in Szász, Hornos, Marsman and Gali (Phys. Rev. B 88, 075202). Each is under its method's name: the screened hybrid HSE06; DD-PBE0, an unscreened hybrid with a share of 1/ε∞ = 0.417 of exact exchange (with ε∞ from r²SCAN in our DFT code); the meta-GGA r²SCAN; or the GGA PBEsol. With less exact exchange a trapped carrier tends to spread further. The cell has 144 sites, on r²SCAN's lattice from our DFT code, with the Γ point alone, a cutoff of 405 eV and the PAW files Ga_d_GW, O, Si_GW and Sn_d_GW. The starting structure and the spin came from an earlier search over sites, shapes and spins, in r²SCAN and HSE06 in our DFT code. HSE06 relaxed it at that spin, aiming at forces under 0.05 eV/Å. Each method was then made self-consistent at that one structure and spin, from HSE06's orbitals. The contact term includes VASP's perturbative term for the core's polarisation at O, which VASP finds with a GGA's potential in every method. It leaves out the frozen core's polarisation at Ga, Si and Sn. The calculation is scalar-relativistic, with no spin–orbit coupling, and so has no g shift and no orbital term. It has no vibrations either. Nuclear spins, moments and abundances are from EasySpin's table, after Stone (IAEA INDC(NDS)-0658 and 0650).", "lab_check": "For nuclei other than transition-metal guests' own, the method passed its check against 73 measured couplings of 45 centres: HSE06's median error in a coupling's size was 7%, with 65 within 30%. DD-PBE0's was 7%, r²SCAN's 10% and PBEsol's 19%. HSE06's median error in 16 measured quadrupole couplings' sizes was 8%, and 58 of 71 centres had the point group of their source's model. Signs weren't checked, and many of the measured values were read from abstracts or from others' tables. Another 8 measured centres have no finished calculation.", "known_error": "In tests in HSE06 on a few centres, the largest coupling of the atom with the most spin changed by up to 7% in a cell twice as large (5 centres, in SiC, AlN, Si₃N₄ and HfO₂), by up to 3% with a higher cutoff and finer grids (9 centres), and by under 1% when relaxed further (10). In the first two of those tests, weaker couplings changed by up to 11% and 6%. All of those were at the Γ point. For five more centres in smaller cells of InGaZnO₄, In₂O₃ and ZnO, three of them at a mean-value point, the higher cutoff and finer grids changed none by over 4%. In narrower gaps the spin reaches further, and the errors are larger: for Se⁺ in Si, in PBEsol, 512 sites on a mesh changed the nearest Si's coupling by about 20%, and a weaker one by over a factor of two. Each PAW file was tested on a few small radicals or free ions, against all-electron X2C in PySCF in the same functional, with the coupling's operator by our own code. Each isotope below has VASP's error in a for the worst test with s-like spin, and for the worst with pure p or d spin, whose a comes from polarisation alone, where there was such a test. Those errors are percentages of the all-electron HSE06 value, and a positive one lies on the side away from zero. With p or d spin, much of r²SCAN's and PBEsol's difference from HSE06 in a is this error in the core's treatment, so b and the atoms' spins compare the functionals more fairly. The field gradients weren't tested in that way. Quadrupole couplings of B, Zn, Ga, Ge and In may be somewhat off. Searching 61 defects again, with three times the random moves, found a lower state at 7 of their 183 stable charges (4%).", "definitions": "Couplings are for H = S·A·I, with the state's whole spin S, and include the sign of the isotope's magnetic moment. The isotropic part a is the contact term. The axial part b is half of the dipolar principal value of largest size, so an axial tensor has a + 2b along its axis and a − b across it. At g = 2, 28.0 MHz splits a line by 1 mT. Vzz is the electric field gradient's principal value of largest size, and η is |Vxx − Vyy|/|Vzz|. In the methods other than HSE06, b and Vzz are from the principal values whose axes lie nearest to HSE06's. An atom's spin is the net spin, in electrons, of all the space that is nearer to it than to any other atom, so a vacancy's is shared among its neighbours. The parts by angular momentum are those within its PAW sphere, which misses much of a diffuse orbital and can take in some of a neighbour's. Places are in Å from the defect's middle. They and the axes are in the Cartesian frame of the primitive cell below. A small v is a vacancy.", "structure_in_HSE06": {"in_words": "One Sn lies on a 4-fold site of Si, with 4 O at 1.89 to 2.00 Å. One Ga lies 0.46 Å from a 4-fold site of Si, with 4 O at 1.75 to 1.98 Å. Those two atoms are 3.48 Å apart.", "atoms_as_element_x_y_z_spin": ["Sn -1.39 0.28 -1.02 -0.01", "Ga 1.39 -0.28 1.02 -0.01", "O 2.88 -0.54 0.12 0.02", "O 0.28 -1.64 1.25 0.00", "O 1.12 1.04 2.17 0.06", "O -2.43 -0.38 0.42 0.00", "O -1.36 -1.01 -2.40 0.01", "O -1.93 1.96 -1.71 0.00", "O 0.46 0.74 -0.41 0.90"]}, "spin_on_all_atoms_by_element": {"HSE06": {"Ga": -0.01, "O": 1.02, "Si": 0.0, "Sn": -0.01}, "DD-PBE0": {"Ga": -0.01, "O": 1.02, "Si": 0.0, "Sn": -0.01}, "r²SCAN": {"Ga": -0.01, "O": 1.02, "Si": 0.0, "Sn": -0.01}, "PBEsol": {"Ga": -0.01, "O": 1.02, "Si": 0.0, "Sn": -0.01}}, "isotopes": {"¹¹⁹Sn": {"I": "1/2", "γ/2π_MHz/T": -15.966, "natural_abundance_percent": 8.59, "tests_on_radicals": {"with s-like spin": {"all_electron_a_in_HSE06_MHz": -4108, "VASP's_error_percent": {"HSE06": -2, "r²SCAN": -3, "PBEsol": 4}}, "with pure p spin": {"all_electron_a_in_HSE06_MHz": -1134, "VASP's_error_percent": {"HSE06": -9, "r²SCAN": -22, "PBEsol": 8}}, "VASP's_error_in_b_in_HSE06_percent": 0}}, "⁶⁹Ga": {"I": "3/2", "γ/2π_MHz/T": 10.248, "Q_barn": 0.171, "natural_abundance_percent": 60.108, "tests_on_radicals": {"with s-like spin": {"all_electron_a_in_HSE06_MHz": 1783, "VASP's_error_percent": {"HSE06": -1, "r²SCAN": -3, "PBEsol": 0}}, "with pure p spin": {"all_electron_a_in_HSE06_MHz": -310, "VASP's_error_percent": {"HSE06": 22, "r²SCAN": 31, "PBEsol": 5}}, "VASP's_error_in_b_in_HSE06_percent": -2}}, "¹⁷O": {"I": "5/2", "γ/2π_MHz/T": -5.774, "Q_barn": -0.0256, "natural_abundance_percent": 0.038, "tests_on_radicals": {"with s-like spin": {"all_electron_a_in_HSE06_MHz": -275, "VASP's_error_percent": {"HSE06": 3, "r²SCAN": 15, "PBEsol": 6}}, "with pure p spin": {"all_electron_a_in_HSE06_MHz": -58.8, "VASP's_error_percent": {"HSE06": 5, "r²SCAN": 69, "PBEsol": 19}}, "VASP's_error_in_b_in_HSE06_percent": 2}}, "²⁹Si": {"I": "1/2", "γ/2π_MHz/T": -8.465, "natural_abundance_percent": 4.6832, "tests_on_radicals": {"with s-like spin": {"all_electron_a_in_HSE06_MHz": -416, "VASP's_error_percent": {"HSE06": 1, "r²SCAN": -5, "PBEsol": 2}}, "with pure p spin": {"all_electron_a_in_HSE06_MHz": -145, "VASP's_error_percent": {"HSE06": 3, "r²SCAN": -15, "PBEsol": 8}}, "VASP's_error_in_b_in_HSE06_percent": -1}}}, "about_the_shells": "No symmetry was imposed on the runs. The approximate point group has those of the crystal's operations that keep the nearby atoms within 0.07 Å (0.2 Å in a flexible network, if its bonds match), and the main spins and their couplings within 15%, in HSE06 or on a mesh if one was run. Spins and tensors are averaged over it, since the supercell and its k-point often have less symmetry than the defect. Where they split like nuclei by more than that, the group found is too low. A shell is the nuclei of one element that lie about as far from the defect's middle and whose principal values match within about 5% of the largest, by symmetry or by chance. Its values are their mean, and its place, neighbours and axis are those of one of them. Only the defect's own atoms, those with the most spin and the most strongly coupled are given, and none that lies nearly as close to the defect's image in the next cell. The values are for one frozen structure, whose spin can be gathered on fewer atoms than ESR finds. A real centre that hops or tunnels between like distortions shows their average, and one on another of the host's sites may differ.", "approximate_point_group": "C1", "shells": [{"nucleus": "¹¹⁹Sn", "count": 1, "role": "the defect's own", "place_Å": "-1.39 0.28 -1.02", "from_the_nearest_atom_with_the_most_spin_Å": 2.0, "neighbours": "4 O at 1.89 to 2.00 Å", "spin_on_each_atom": {"HSE06": -0.007, "DD-PBE0": -0.007, "r²SCAN": -0.009, "PBEsol": -0.006}, "spin_in_its_sphere_in_HSE06": {"s": -0.008, "p": -0.013, "d": 0.007, "f": 0.004}, "isotropic_a_MHz": {"HSE06": 339, "DD-PBE0": 341, "r²SCAN": 363, "PBEsol": 324}, "axial_b_MHz": {"HSE06": 11.9, "DD-PBE0": 14.5, "r²SCAN": 10.5, "PBEsol": 7.86}, "principal_values_in_HSE06_MHz": [362, 328, 326], "axis_of_b_in_HSE06": "0.93 0.05 0.37"}, {"nucleus": "⁶⁹Ga", "count": 1, "role": "the defect's own", "place_Å": "1.39 -0.28 1.02", "from_the_nearest_atom_with_the_most_spin_Å": 1.98, "neighbours": "4 O at 1.75 to 1.98 Å", "spin_on_each_atom": {"HSE06": -0.009, "DD-PBE0": -0.007, "r²SCAN": -0.011, "PBEsol": -0.009}, "spin_in_its_sphere_in_HSE06": {"s": -0.003, "p": -0.009, "d": -0.001}, "isotropic_a_MHz": {"HSE06": -47.9, "DD-PBE0": -40.5, "r²SCAN": -58.3, "PBEsol": -64.3}, "axial_b_MHz": {"HSE06": -1.35, "DD-PBE0": -1.2, "r²SCAN": -1.84, "PBEsol": -1.82}, "principal_values_in_HSE06_MHz": [-50.6, -47.4, -45.6], "axis_of_b_in_HSE06": "0.41 -0.60 0.68", "quadrupole_coupling_eQVzz/h_MHz": {"HSE06": 66.0, "DD-PBE0": 69.2, "r²SCAN": 60.8, "PBEsol": 55.8}, "η_in_HSE06": 0.2}, {"nucleus": "¹⁷O", "count": 1, "role": "the one with the most spin in HSE06", "place_Å": "0.46 0.74 -0.41", "neighbours": "1 Ga at 1.98 Å and 1 Sn at 2.00 Å", "spin_on_each_atom": {"HSE06": 0.903, "DD-PBE0": 0.962, "r²SCAN": 0.79, "PBEsol": 0.617}, "spin_in_its_sphere_in_HSE06": {"s": 0.012, "p": 0.711}, "isotropic_a_MHz": {"HSE06": -42.2, "DD-PBE0": -56.3, "r²SCAN": -84.6}, "core's_part_of_a_in_HSE06_MHz": 113, "axial_b_MHz": {"HSE06": -131, "DD-PBE0": -138, "r²SCAN": -117, "PBEsol": -88.4}, "principal_values_in_HSE06_MHz": [-305, 91.5, 87.0], "axis_of_b_in_HSE06": "-0.35 0.58 0.74", "quadrupole_coupling_eQVzz/h_MHz": {"HSE06": -13.5, "DD-PBE0": -14.6, "r²SCAN": -11.2, "PBEsol": -6.98}, "η_in_HSE06": 0.6}, {"nucleus": "¹⁷O", "count": 1, "place_Å": "1.12 1.04 2.17", "from_the_nearest_atom_with_the_most_spin_Å": 2.68, "neighbours": "1 Si at 1.60 Å and 1 Ga at 1.78 Å", "spin_on_each_atom": {"HSE06": 0.063, "DD-PBE0": 0.029, "r²SCAN": 0.118, "PBEsol": 0.159}, "spin_in_its_sphere_in_HSE06": {"s": 0.002, "p": 0.057}, "isotropic_a_MHz": {"HSE06": -11.1, "DD-PBE0": -10.2, "r²SCAN": -17.5, "PBEsol": -7.11}, "core's_part_of_a_in_HSE06_MHz": 9.26, "axial_b_MHz": {"HSE06": -11.4, "DD-PBE0": -5.8, "r²SCAN": -20.0, "PBEsol": -24.9}, "principal_values_in_HSE06_MHz": [-34.0, 0.46, 0.23], "axis_of_b_in_HSE06": "0.33 -0.24 0.91", "quadrupole_coupling_eQVzz/h_MHz": {"HSE06": -4.55, "DD-PBE0": -4.86, "r²SCAN": -3.78, "PBEsol": -3.37}, "η_in_HSE06": 0.21}, {"nucleus": "¹⁷O", "count": 1, "place_Å": "2.88 -0.54 0.12", "from_the_nearest_atom_with_the_most_spin_Å": 2.78, "neighbours": "1 Si at 1.59 Å and 1 Ga at 1.75 Å", "spin_on_each_atom": {"HSE06": 0.022, "DD-PBE0": 0.011, "r²SCAN": 0.045, "PBEsol": 0.083}, "spin_in_its_sphere_in_HSE06": {"p": 0.02}, "isotropic_a_MHz": {"HSE06": -0.4, "DD-PBE0": -0.56, "r²SCAN": -3.18, "PBEsol": -1.74}, "core's_part_of_a_in_HSE06_MHz": 3.38, "axial_b_MHz": {"HSE06": -4.38, "DD-PBE0": -2.61, "r²SCAN": -7.89, "PBEsol": -13.1}, "principal_values_in_HSE06_MHz": [-9.15, 4.03, 3.93], "axis_of_b_in_HSE06": "0.86 -0.15 0.49", "quadrupole_coupling_eQVzz/h_MHz": {"HSE06": -5.37, "DD-PBE0": -5.44, "r²SCAN": -4.97, "PBEsol": -4.76}, "η_in_HSE06": 0.4}, {"nucleus": "²⁹Si", "count": 1, "place_Å": "2.10 2.21 2.67", "from_the_nearest_atom_with_the_most_spin_Å": 3.79, "neighbours": "4 O at 1.60 to 1.62 Å", "spin_on_each_atom": {"HSE06": 0.0, "DD-PBE0": 0.0, "r²SCAN": -0.001, "PBEsol": -0.001}, "spin_in_its_sphere_in_HSE06": {"d": 0.001}, "isotropic_a_MHz": {"HSE06": 3.13, "DD-PBE0": 1.28, "r²SCAN": 7.09, "PBEsol": 8.34}, "axial_b_MHz": {"HSE06": -0.38, "DD-PBE0": -0.3, "r²SCAN": -0.44, "PBEsol": -0.47}, "principal_values_in_HSE06_MHz": [3.65, 3.35, 2.38], "axis_of_b_in_HSE06": "0.59 0.70 0.39"}, {"nucleus": "²⁹Si", "count": 1, "place_Å": "3.69 0.16 -1.06", "from_the_nearest_atom_with_the_most_spin_Å": 3.34, "neighbours": "4 O at 1.59 to 1.62 Å", "spin_on_each_atom": {"HSE06": -0.001, "DD-PBE0": -0.001, "r²SCAN": -0.001, "PBEsol": -0.001}, "isotropic_a_MHz": {"HSE06": 0.88, "DD-PBE0": 0.58, "r²SCAN": 1.72, "PBEsol": 3.04}, "axial_b_MHz": {"HSE06": -0.39, "DD-PBE0": -0.41, "r²SCAN": -0.37, "PBEsol": -0.31}, "principal_values_in_HSE06_MHz": [1.32, 1.22, 0.09], "axis_of_b_in_HSE06": "0.97 -0.16 -0.19"}, {"nucleus": "²⁹Si", "count": 1, "place_Å": "-3.95 -0.09 0.87", "from_the_nearest_atom_with_the_most_spin_Å": 4.68, "neighbours": "4 O at 1.60 to 1.62 Å", "spin_on_each_atom": {"HSE06": 0.0, "DD-PBE0": 0.0, "r²SCAN": 0.0, "PBEsol": 0.0}, "isotropic_a_MHz": {"HSE06": 0.65, "DD-PBE0": 0.61, "r²SCAN": 0.72, "PBEsol": 0.77}, "axial_b_MHz": {"HSE06": -0.11, "DD-PBE0": -0.12, "r²SCAN": -0.1, "PBEsol": -0.09}, "principal_values_in_HSE06_MHz": [0.78, 0.74, 0.42], "axis_of_b_in_HSE06": "0.93 0.29 -0.23"}], "agreement_between_methods": {"about": "Each is against HSE06. The overlap is 1 − Σ|s − s′|/Σ(|s| + |s′|) over all atoms, and is 1 where their spins are the same. The counts and the mean are over the shells above that have a principal value of 5 MHz or more in HSE06, and the mean is of the changes' sizes, in the principal value whose axis lies nearest to that of HSE06's largest.", "DD-PBE0": {"overlap_of_the_atoms'_spins": 0.94, "shells_with_the_same_sign_of_a": "5 of 5", "same_strongest_shell": true, "mean_change_in_the_largest_principal_value_percent": 20}, "r²SCAN": {"overlap_of_the_atoms'_spins": 0.89, "shells_with_the_same_sign_of_a": "5 of 5", "same_strongest_shell": true, "mean_change_in_the_largest_principal_value_percent": 42}, "PBEsol": {"overlap_of_the_atoms'_spins": 0.72, "shells_with_the_same_sign_of_a": "5 of 5", "same_strongest_shell": true, "mean_change_in_the_largest_principal_value_percent": 70}}, "host_crystal": {"space_group": "P3_221", "primitive_cell_Å": ["4.9192 0.0000 0.0000", "-2.4596 4.2602 0.0000", "0.0000 0.0000 5.4160"], "supercell_matrix": [[-2, 1, 0], [-2, -3, 0], [2, 1, 2]], "nearest_image_Å": 13}, "run_times": ["a rough start in PBEsol or PBEsol+U, an HSE06 relaxation, and the couplings in HSE06 and then in the three other methods, in VASP (144 atoms): 5,826 s on 16 vCPUs (Intel Xeon)."]}